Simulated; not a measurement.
{"formula": "SrP2", "space_group": "P2_1/c", "property": "point defect", "of": {"defect": "C on P's site", "site": ["P", "4e", 0.1609, 0.6932, 0.3326]}, "method": {"name": "HSE06 supercell at one k-point, with the atoms held where r²SCAN left them after a search in PBEsol, and corrected for its size", "program": "VASP 6.6.1, with our DFT code for the band gap and the permittivities, and pydefect 0.10.1 for the correction", "known_error": "Only two deep acceptors' levels were checked, which were 0.06 and 0.13 eV deeper than measured."}, "notes": ["Charges from +1 to −1 were calculated, in a supercell of 54 atoms whose images lie 9.9 Å apart. There, at one mean-value k-point, away from Γ, VASP relaxed nine defect structures with PBEsol, and then, with r²SCAN, the best at each charge that the defect held. A relaxation stops, often at its first step in the second functional, once it is predicted to gain under 4 meV more in the first or 8 meV in the second, and that gain is counted. One that runs out of steps may have up to 50 meV left. The size correction (after Kumagai and Oba) uses a static permittivity of 13.2 to 17.2 by axis. Of three sites it is on the one that is lowest at a charge of −1, by 0.13 and 0.15 eV in PBEsol. Its other charges were started only there, and on another site its levels may differ.", "Only the nearest neighbours are listed, so longer bonds may be left out."], "values": {"host_band_gap_eV": 1.45, "stable_charges": [1, 0, -1], "transition_levels": [{"charges": "+1/0", "above_valence_band_eV": 0.14, "below_conduction_band_eV": 1.31}, {"charges": "0/-1", "above_valence_band_eV": 0.82, "below_conduction_band_eV": 0.63}]}, "structure": {"cell": {"a": 6.152, "b": 11.947, "c": 7.499, "beta": 126.8}, "sites": [["Sr", "2a", 0, 0, 0], ["Sr", "4e", 0.2907, 0.1667, 0.6869], ["P", "4e", 0.1609, 0.6932, 0.3326], ["P", "4e", 0.2912, 0.6319, 0.9345], ["P", "4e", 0.4309, 0.6017, 0.2831]], "relaxed_in": "r²SCAN", "starting_structure": "a calculated one from the Materials Project"}, "ground_state": {"method": "r²SCAN", "program": "our DFT code", "energy_above_hull_meV_per_atom": 0, "magnetic_order": "none"}, "notes_on_the_results": {"notes": ["VASP then ran HSE06 on four of the defect's structures and on the perfect cell, with the atoms held. Those are the states that were stable in r²SCAN or might become so, and the hybrid hasn't tested any other charge. The valence-band top is the perfect cell's highest level, moved by r²SCAN's step from its k-point to the true top, and the gap of 1.5 eV is HSE06's by our DFT code.", "As the Fermi level rises through the gap, the defect's charge goes from +1 to 0, then −1. (+1/0) lies 0.14 eV above the valence-band top and 1.31 eV below the conduction-band bottom. (0/−1) lies 0.82 eV above the valence-band top and 0.63 eV below the conduction-band bottom.", "Counting from the valence-band top, the study from r²SCAN's energies, in the same gap, has (+1/0) at 0.19 eV; (0/−1) at 0.87 eV.", "At a charge of −1, it has 2 P at 1.83 Å, where P had 2 P at 2.20 Å. At a charge of 0, with one unpaired electron and 44% of the atoms' spin on one C, it has 2 P at 1.76 to 1.78 Å, where P had 2 P at 2.20 Å, and lies 0.4 Å off the site. At a charge of +1, it has 2 P at 1.79 to 1.82 Å, where P had 2 P at 2.20 Å, and lies 0.3 Å off the site.", "The remaining notes are on the crystal's structure and ground state.", "At its size, the gap in r²SCAN is typically 20 to 40% too narrow, by our tests, and can be under half the real one."]}, "run_times": {"this_property": ["Our DFT code, r²SCAN single point (18 atoms, 20 k-points): 11 s on 4 vCPUs (AMD EPYC).", "Our DFT code, HSE06 single point with band energies (18 atoms, 40 k-points, bands at 5 k-points): 1.8 min on 32 vCPUs (AMD EPYC).", "Our DFT code, r²SCAN single point with band energies (18 atoms, 48 k-points, bands at 4 k-points): 16 s on 4 vCPUs (AMD EPYC).", "Our DFT code, r²SCAN DFPT Γ-point phonons, permittivity and Born charges with their ground state (18 atoms, 60 k-points, further k-points of its own for the field's response): 1.9 min on 16 vCPUs (AMD EPYC).", "pydefect, finite-size charge corrections, 26 runs: 2 to 4 s each on 4 vCPUs, summing to 69 s.", "Its runs, timed or not, include those on the perfect crystal, and the semilocal search for the defect's structures."]}}